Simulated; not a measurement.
{"formula": "Ba4O3F2", "space_group": "C2/m", "property": "phonon spectrum", "method": {"name": "harmonic phonons by finite displacements in r²SCAN", "program": "The DFT code for the forces and phonopy 4.13 for the interpolation, with our own scripts for the force constants and sums", "known_error": "In our tests of r²SCAN on insulators without moments, the highest optical frequency at Γ, without any longitudinal shift, was typically 1.3% from the measured one (91 crystals) and the entropy at 298 K 1.2% (62), with nine in ten within about 6 and 4%, but one soft polar mode was 30% too low."}, "notes": ["The force constants are from frozen waves at 6 distinct wavevectors, on a superlattice that is at least 7 Å across.", "The LO–TO splitting is from Born charges and ε∞ found by perturbation theory with r²SCAN.", "The optical frequencies at Γ are without the shift of the longitudinal modes.", "On a superlattice under 10 Å across the displacements may be off by 5% or more, since it has few of the long waves on which they rest.", "The sums over the modes are given whether or not the crystal survives to each temperature, and leave out anharmonicity and thermal expansion.", "An instability between the calculated wavevectors could be missed, as could a weak one to a uniform strain.", "The Debye temperature is that of a Debye spectrum with the same mean frequency, and can lie far from the usual one, which rests on the sound waves.", "The dispersion's lines are in the reciprocal axes of the conventional cell, and run from Γ up to the wave that doubles the primitive cell. A point with * is interpolated, which is least sure for the lowest branches, and can make a real mode imaginary. At ζ = 0 the longitudinal modes have their shift for that direction. On a superlattice under 10 Å across, a low mode with * can be off by half or more, as one was in our test of HfVGe.", "Wavevectors q are in the reciprocal axes of the conventional cell.", "The remaining notes are on the crystal's structure and ground state.", "The gap in r²SCAN is typically 20 to 30% too narrow, by our tests."], "structure": {"cell": {"a": 13.149, "b": 3.882, "c": 9.948, "beta": 123.81}, "sites": [["Ba", "4i", 0.2326, 0, 0.2945], ["Ba", "4i", 0.4108, 0, 0.1117], ["O", "2a", 0, 0, 0], ["O", "4i", 0.2096, 0, 0.8254], ["F", "4i", 0.3627, 0, 0.6178]], "relaxed_in": "r²SCAN", "starting_structure": "a calculated one from the Alexandria database"}, "values": {"has_imaginary_modes": false, "highest_frequency_cm-1": 411, "optical_frequencies_at_gamma_cm-1": [50, 52, 56, 67, 93, 101, 108, 134, 153, 155, 168, 171, 172, 181, 188, 203, 222, 232, 234, 244, 246, 342, 358, 368], "highest_longitudinal_frequency_at_gamma_cm-1": 411, "frequencies_at_zone_boundary_cm-1": {"q = (0, 0, 1/2)": [23, 27, 47, 56, 61, 64, 69, 77, 96, 116, 121, 149, 159, 161, 171, 177, 190, 194, 207, 229, 233, 234, 246, 310, 364, 370, 400], "q = (1, 0, 0)": [36, 45, 47, 53, 54, 65, 73, 92, 98, 116, 120, 136, 159, 166, 175, 175, 181, 189, 224, 226, 227, 240, 245, 328, 338, 384, 403], "q = (1, 0, 1/2)": [37, 38, 40, 60, 65, 66, 72, 73, 94, 99, 120, 157, 158, 170, 171, 174, 182, 183, 225, 226, 238, 239, 256, 310, 336, 394, 400], "q = (1/2, 1/2, 1/2)": [49, 56, 72, 72, 88, 90, 102, 105, 121, 124, 124, 153, 156, 168, 180, 187, 190, 201, 217, 222, 230, 230, 241, 269, 283, 350, 380], "q = (1/2, 1/2, 0)": [49, 56, 68, 74, 87, 87, 97, 102, 120, 133, 135, 147, 155, 173, 175, 187, 190, 197, 215, 219, 223, 234, 236, 264, 300, 351, 379]}, "dispersion_cm-1": {"(ζ, 0, 0)": {"ζ = 0": [0, 0, 0, 50, 52, 56, 67, 93, 101, 124, 134, 153, 155, 171, 172, 179, 188, 202, 212, 232, 234, 244, 246, 336, 349, 358, 394], "ζ = 1/2*": [25, 30, 47, 49, 55, 63, 70, 78, 109, 114, 135, 138, 156, 168, 174, 182, 189, 191, 214, 228, 237, 238, 245, 318, 346, 382, 397], "ζ = 1": [36, 45, 47, 53, 54, 65, 73, 92, 98, 116, 120, 136, 159, 166, 175, 175, 181, 189, 224, 226, 227, 240, 245, 328, 338, 384, 403]}, "(0, ζ, 0)": {"ζ = 0": [0, 0, 0, 50, 52, 67, 67, 93, 101, 108, 134, 153, 166, 168, 171, 181, 188, 203, 213, 222, 234, 244, 246, 342, 358, 368, 408], "ζ = 1/2*": [51, 56, 71, 78, 84, 88, 92, 96, 121, 133, 139, 142, 158, 177, 179, 187, 190, 198, 210, 224, 225, 235, 236, 255, 297, 358, 376], "ζ = 1": [36, 45, 47, 53, 54, 65, 73, 92, 98, 116, 120, 136, 159, 166, 175, 175, 181, 189, 224, 226, 227, 240, 245, 328, 338, 384, 403]}, "(0, 0, ζ)": {"ζ = 0": [0, 0, 0, 50, 52, 56, 67, 93, 107, 112, 134, 153, 155, 170, 171, 172, 188, 191, 203, 232, 234, 244, 246, 311, 358, 366, 402], "ζ = 1/4*": [16, 17, 40, 50, 55, 58, 66, 86, 105, 112, 130, 149, 156, 166, 172, 175, 188, 193, 204, 232, 234, 238, 245, 311, 360, 368, 401], "ζ = 1/2": [23, 27, 47, 56, 61, 64, 69, 77, 96, 116, 121, 149, 159, 161, 171, 177, 190, 194, 207, 229, 233, 234, 246, 310, 364, 370, 400]}}, "density_of_states": {"bin_width_cm-1": 25, "percent_of_modes": [0, 6, 10, 12, 9, 7, 7, 14, 8, 13, 1, 2, 3, 3, 3, 3, 1]}, "mean_frequency_cm-1": 172, "mean_frequency_by_element_cm-1": {"Ba": 98, "O": 251, "F": 202}, "debye_temperature_of_the_mean_frequency_K": 330, "widest_gap_cm-1": 0, "zero_point_energy_meV_per_atom": 32.0, "vibrational_free_energy_meV_per_atom": {"50 K": 31, "100 K": 27, "200 K": 6, "298 K": -25, "600 K": -162, "1000 K": -404}, "vibrational_entropy_J_per_K_mol_atoms": {"50 K": 4.6, "100 K": 12.7, "200 K": 25.7, "298 K": 34.7, "600 K": 51.5, "1000 K": 64.1}, "isochoric_heat_capacity_J_per_K_mol_atoms": {"50 K": 7.9, "100 K": 15.6, "200 K": 21.5, "298 K": 23.2, "600 K": 24.5, "1000 K": 24.8}, "isochoric_specific_heat_at_298_K_J_per_g_K": 0.329, "mean_on_site_force_constant_N_per_m": {"Ba": 98, "O": 66, "F": 50}, "rms_displacement_along_one_axis_at_298_K_Å": {"Ba": 0.107, "O": 0.117, "F": 0.127}, "rms_displacement_along_one_axis_at_0_K_Å": {"Ba": 0.04, "O": 0.07, "F": 0.07}, "rms_displacement_by_axis_at_298_K_Å": {"Ba": {"a": 0.111, "b": 0.103, "c": 0.103}, "O": {"a": 0.117, "b": 0.112, "c": 0.117}, "F": {"a": 0.132, "b": 0.136, "c": 0.122}}}, "ground_state": {"method": "r²SCAN", "program": "dft", "energy_above_hull_meV_per_atom": 60, "magnetic_order": "none"}, "notes_on_the_results": {"notes": ["The zone's boundary is listed only where a wave doubles the cell. The softest mode there has 92% of its kinetic energy on Ba, and moves the atoms mostly along b. Ba moves furthest.", "The spectrum has no gap wider than 6 cm⁻¹."]}, "run_times": {"this_property": ["r²SCAN single point, 23 runs (9 atoms, 96 k-points): 14 to 21 s each on 4 vCPUs (AMD EPYC), summing to 7.0 min.", "r²SCAN single point, 63 runs (18 atoms, 48 k-points): 8 to 15 s each on 16 vCPUs, summing to 11 min.", "r²SCAN DFPT permittivity and Born charges with their ground state (9 atoms, 48 k-points, further k-points of its own for the field's response): 10 s on 16 vCPUs (AMD EPYC).", "phonopy, phonon spectrum and thermal properties from given force constants (9 atoms): 4 s on 4 vCPUs (AMD EPYC).", "phonopy, phonon density of states from given force constants (9 atoms): 3 s on 4 vCPUs (AMD EPYC).", "phonopy, phonon dispersion from given force constants (9 atoms): 2 s on 4 vCPUs (AMD EPYC).", "Together these used 3.5 vCPU-hours."]}}